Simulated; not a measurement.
{"series": "A free film of polar orthorhombic (Pca2₁) ZrO2 with (111) faces, 10 layers of cations thick, at its crystal's own lattice", "what_changes": "what cancels the polarisation's bound charge", "about": "These values are gathered from the members' own records, and the series may have further members that aren't given here. A pair of members is compared in the methods that have both. The methods disagree on it if two put it in opposite orders, each by more than any stated margin, and it's otherwise too close to tell if one is within that margin. Signs are counted likewise. A percentage is null where the mean size is within the margin. Agreement between methods doesn't show that they're right.", "quantities": [{"quantity": "the film's gap, in eV", "methods_and_checks": [{"for": ["nothing"], "about": "Single points, in VASP unless another code is named, on r²SCAN+rVV10 structures that the learned potential PET-MAD searched, at 0 K with static nuclei. One-shot HSE06 is HSE06's energy and levels on r²SCAN+rVV10's orbitals, without self-consistency. The crystals' ionisation energies in HSE06, one-shot or self-consistent, against 9 from photoemission on oxides and GaN: 7% off on average (our mark is 10%), and 3 are too large in size; the changes between them are 71% off (mark 50%), and 24 of 27 go the right way. This missed our marks. A search with twice the effort, from another seed, found a lower form, by over 0.02 J/m², in 0 of 40 bare films that keep their phase. The largest gain was 0.00 J/m², or 0% of their mean surface energy. The records give the forms so found, but a film with no such start may have missed as much. One-shot gaps are wider than self-consistent ones by 10% in TiO2, 32% in CeO2, and within 5% of them in our other compounds that had both."}, {"for": ["1 × (F⁻ added on the polarisation's positive face and O replaced by F on its negative one)"], "about": "Single points, in VASP unless another code is named, on r²SCAN+rVV10 structures that the learned potential PET-MAD searched, at 0 K with static nuclei. One-shot HSE06 is HSE06's energy and levels on r²SCAN+rVV10's orbitals, without self-consistency. The crystals' ionisation energies in HSE06, one-shot or self-consistent, against 9 from photoemission on oxides and GaN: 7% off on average (our mark is 10%), and 3 are too large in size; the changes between them are 71% off (mark 50%), and 24 of 27 go the right way. This missed our marks. A search with twice the effort, from another seed, found a lower form, by over 0.02 J/m², in 3 of 34 films with an ending or moved ions that keep their phase. The largest gain was 0.09 J/m², or 8% of their mean surface energy. The records give the forms so found, but a film with no such start may have missed as much. One-shot gaps are wider than self-consistent ones by 10% in TiO2, 32% in CeO2, and within 5% of them in our other compounds that had both."}, {"for": ["1 × (OH⁻ added on the polarisation's positive face and H⁺ added on its negative one)"], "about": "Single points, in VASP unless another code is named, on r²SCAN+rVV10 structures that the learned potential PET-MAD searched, at 0 K with static nuclei. One-shot HSE06 is HSE06's energy and levels on r²SCAN+rVV10's orbitals, without self-consistency. The crystals' ionisation energies in HSE06, one-shot or self-consistent, against 9 from photoemission on oxides and GaN: 7% off on average (our mark is 10%), and 3 are too large in size; the changes between them are 71% off (mark 50%), and 24 of 27 go the right way. This missed our marks. A search with twice the effort, from another seed, found a lower form, by over 0.02 J/m², in 3 of 34 films with an ending or moved ions that keep their phase. The largest gain was 0.09 J/m², or 8% of their mean surface energy. The records give the forms so found, but a film with no such start may have missed as much. With hydrogen on the faces, the levels depend on which of several nearly tied arrangements is lowest. In 33 of our first 94 watered films with several forms, those within 0.1 eV of each other differed by over 0.5 eV in the vacuum's step, and by up to 1.9 eV, or 30% of an ionisation energy. One-shot gaps are wider than self-consistent ones by 10% in TiO2, 32% in CeO2, and within 5% of them in our other compounds that had both."}], "members": [{"member": "nothing", "note": "A film that we count as having left this phase is 0.02 J/m² lower in r²SCAN+rVV10. Its faces have over 11 μC/cm² of uncancelled charge.", "r²SCAN+rVV10": 1.03, "one-shot HSE06": 2.24}, {"member": "1 × (F⁻ added on the polarisation's positive face and O replaced by F on its negative one)", "note": "The bare film that its change counts from is only metastable, 0.02 J/m² over one that has left the phase, in r²SCAN+rVV10.", "r²SCAN+rVV10": 4.02, "one-shot HSE06": 5.25}, {"member": "1 × (OH⁻ added on the polarisation's positive face and H⁺ added on its negative one)", "note": "The bare film that its change counts from is only metastable, 0.02 J/m² over one that has left the phase, in r²SCAN+rVV10.", "r²SCAN+rVV10": 3.88, "one-shot HSE06": 5.12}], "agreement": {"margin": 0.05, "one-shot HSE06 against r²SCAN+rVV10": {"on_each_member's_sign": {"agree": 3, "disagree": 0}, "on_each_pair's_order": {"agree": 3, "disagree": 0}, "mean_difference": 1.23, "mean_absolute_difference_as_percent_of_the_mean_size": 41.2, "mean_absolute_difference_in_changes_between_members_as_percent_of_their_mean_size": 1.0}}}, {"quantity": "the crystal's ionisation energy through the film's faces, as their mean, in eV", "methods_and_checks": [{"for": ["nothing"], "about": "Single points, in VASP unless another code is named, on r²SCAN+rVV10 structures that the learned potential PET-MAD searched, at 0 K with static nuclei. One-shot HSE06 is HSE06's energy and levels on r²SCAN+rVV10's orbitals, without self-consistency. The crystals' ionisation energies in HSE06, one-shot or self-consistent, against 9 from photoemission on oxides and GaN: 7% off on average (our mark is 10%), and 3 are too large in size; the changes between them are 71% off (mark 50%), and 24 of 27 go the right way. This missed our marks. A search with twice the effort, from another seed, found a lower form, by over 0.02 J/m², in 0 of 40 bare films that keep their phase. The largest gain was 0.00 J/m², or 0% of their mean surface energy. The records give the forms so found, but a film with no such start may have missed as much. One-shot gaps are wider than self-consistent ones by 10% in TiO2, 32% in CeO2, and within 5% of them in our other compounds that had both."}, {"for": ["1 × (F⁻ added on the polarisation's positive face and O replaced by F on its negative one)"], "about": "Single points, in VASP unless another code is named, on r²SCAN+rVV10 structures that the learned potential PET-MAD searched, at 0 K with static nuclei. One-shot HSE06 is HSE06's energy and levels on r²SCAN+rVV10's orbitals, without self-consistency. The crystals' ionisation energies in HSE06, one-shot or self-consistent, against 9 from photoemission on oxides and GaN: 7% off on average (our mark is 10%), and 3 are too large in size; the changes between them are 71% off (mark 50%), and 24 of 27 go the right way. This missed our marks. A search with twice the effort, from another seed, found a lower form, by over 0.02 J/m², in 3 of 34 films with an ending or moved ions that keep their phase. The largest gain was 0.09 J/m², or 8% of their mean surface energy. The records give the forms so found, but a film with no such start may have missed as much. One-shot gaps are wider than self-consistent ones by 10% in TiO2, 32% in CeO2, and within 5% of them in our other compounds that had both."}, {"for": ["1 × (OH⁻ added on the polarisation's positive face and H⁺ added on its negative one)"], "about": "Single points, in VASP unless another code is named, on r²SCAN+rVV10 structures that the learned potential PET-MAD searched, at 0 K with static nuclei. One-shot HSE06 is HSE06's energy and levels on r²SCAN+rVV10's orbitals, without self-consistency. The crystals' ionisation energies in HSE06, one-shot or self-consistent, against 9 from photoemission on oxides and GaN: 7% off on average (our mark is 10%), and 3 are too large in size; the changes between them are 71% off (mark 50%), and 24 of 27 go the right way. This missed our marks. A search with twice the effort, from another seed, found a lower form, by over 0.02 J/m², in 3 of 34 films with an ending or moved ions that keep their phase. The largest gain was 0.09 J/m², or 8% of their mean surface energy. The records give the forms so found, but a film with no such start may have missed as much. With hydrogen on the faces, the levels depend on which of several nearly tied arrangements is lowest. In 33 of our first 94 watered films with several forms, those within 0.1 eV of each other differed by over 0.5 eV in the vacuum's step, and by up to 1.9 eV, or 30% of an ionisation energy. One-shot gaps are wider than self-consistent ones by 10% in TiO2, 32% in CeO2, and within 5% of them in our other compounds that had both."}], "members": [{"member": "nothing", "note": "A film that we count as having left this phase is 0.02 J/m² lower in r²SCAN+rVV10. Its faces have over 11 μC/cm² of uncancelled charge."}, {"member": "1 × (F⁻ added on the polarisation's positive face and O replaced by F on its negative one)", "note": "The bare film that its change counts from is only metastable, 0.02 J/m² over one that has left the phase, in r²SCAN+rVV10.", "r²SCAN+rVV10": 7.26, "one-shot HSE06": 8.0}, {"member": "1 × (OH⁻ added on the polarisation's positive face and H⁺ added on its negative one)", "note": "The bare film that its change counts from is only metastable, 0.02 J/m² over one that has left the phase, in r²SCAN+rVV10.", "r²SCAN+rVV10": 6.65, "one-shot HSE06": 7.39}], "agreement": {"margin": 0.05, "one-shot HSE06 against r²SCAN+rVV10": {"on_each_member's_sign": {"agree": 2, "disagree": 0}, "on_each_pair's_order": {"agree": 1, "disagree": 0}, "mean_difference": 0.74, "mean_absolute_difference_as_percent_of_the_mean_size": 10.6, "mean_absolute_difference_in_changes_between_members_as_percent_of_their_mean_size": 0.0}}}, {"quantity": "the mean surface stress, in N/m", "methods_and_checks": [{"for": ["nothing"], "about": "Single points, in VASP unless another code is named, on r²SCAN+rVV10 structures that the learned potential PET-MAD searched, at 0 K with static nuclei. One-shot HSE06 is HSE06's energy and levels on r²SCAN+rVV10's orbitals, without self-consistency. It hasn't been checked against measurements. A search with twice the effort, from another seed, found a lower form, by over 0.02 J/m², in 0 of 40 bare films that keep their phase. The largest gain was 0.00 J/m², or 0% of their mean surface energy. The records give the forms so found, but a film with no such start may have missed as much."}, {"for": ["1 × (F⁻ added on the polarisation's positive face and O replaced by F on its negative one)", "1 × (OH⁻ added on the polarisation's positive face and H⁺ added on its negative one)"], "about": "Single points, in VASP unless another code is named, on r²SCAN+rVV10 structures that the learned potential PET-MAD searched, at 0 K with static nuclei. One-shot HSE06 is HSE06's energy and levels on r²SCAN+rVV10's orbitals, without self-consistency. It hasn't been checked against measurements. A search with twice the effort, from another seed, found a lower form, by over 0.02 J/m², in 3 of 34 films with an ending or moved ions that keep their phase. The largest gain was 0.09 J/m², or 8% of their mean surface energy. The records give the forms so found, but a film with no such start may have missed as much."}], "members": [{"member": "nothing", "note": "A film that we count as having left this phase is 0.02 J/m² lower in r²SCAN+rVV10. Its faces have over 11 μC/cm² of uncancelled charge."}, {"member": "1 × (F⁻ added on the polarisation's positive face and O replaced by F on its negative one)", "note": "The bare film that its change counts from is only metastable, 0.02 J/m² over one that has left the phase, in r²SCAN+rVV10.", "r²SCAN+rVV10": 3.98}, {"member": "1 × (OH⁻ added on the polarisation's positive face and H⁺ added on its negative one)", "note": "The bare film that its change counts from is only metastable, 0.02 J/m² over one that has left the phase, in r²SCAN+rVV10.", "r²SCAN+rVV10": 3.97}]}, {"quantity": "the vacuum's level beside the polarisation's negative face, over that beside its positive one, in eV", "methods_and_checks": [{"for": ["nothing"], "about": "Single points, in VASP unless another code is named, on r²SCAN+rVV10 structures that the learned potential PET-MAD searched, at 0 K with static nuclei. One-shot HSE06 is HSE06's energy and levels on r²SCAN+rVV10's orbitals, without self-consistency. It hasn't been checked against measurements. A search with twice the effort, from another seed, found a lower form, by over 0.02 J/m², in 0 of 40 bare films that keep their phase. The largest gain was 0.00 J/m², or 0% of their mean surface energy. The records give the forms so found, but a film with no such start may have missed as much."}, {"for": ["1 × (F⁻ added on the polarisation's positive face and O replaced by F on its negative one)"], "about": "Single points, in VASP unless another code is named, on r²SCAN+rVV10 structures that the learned potential PET-MAD searched, at 0 K with static nuclei. One-shot HSE06 is HSE06's energy and levels on r²SCAN+rVV10's orbitals, without self-consistency. It hasn't been checked against measurements. A search with twice the effort, from another seed, found a lower form, by over 0.02 J/m², in 3 of 34 films with an ending or moved ions that keep their phase. The largest gain was 0.09 J/m², or 8% of their mean surface energy. The records give the forms so found, but a film with no such start may have missed as much."}, {"for": ["1 × (OH⁻ added on the polarisation's positive face and H⁺ added on its negative one)"], "about": "Single points, in VASP unless another code is named, on r²SCAN+rVV10 structures that the learned potential PET-MAD searched, at 0 K with static nuclei. One-shot HSE06 is HSE06's energy and levels on r²SCAN+rVV10's orbitals, without self-consistency. It hasn't been checked against measurements. A search with twice the effort, from another seed, found a lower form, by over 0.02 J/m², in 3 of 34 films with an ending or moved ions that keep their phase. The largest gain was 0.09 J/m², or 8% of their mean surface energy. The records give the forms so found, but a film with no such start may have missed as much. With hydrogen on the faces, the levels depend on which of several nearly tied arrangements is lowest. In 33 of our first 94 watered films with several forms, those within 0.1 eV of each other differed by over 0.5 eV in the vacuum's step, and by up to 1.9 eV, or 30% of an ionisation energy."}], "members": [{"member": "nothing", "note": "A film that we count as having left this phase is 0.02 J/m² lower in r²SCAN+rVV10. Its faces have over 11 μC/cm² of uncancelled charge.", "r²SCAN+rVV10": 3.3, "r²SCAN": 3.3, "PBEsol": 2.98, "LDA": 3.02}, {"member": "1 × (F⁻ added on the polarisation's positive face and O replaced by F on its negative one)", "note": "The bare film that its change counts from is only metastable, 0.02 J/m² over one that has left the phase, in r²SCAN+rVV10.", "r²SCAN+rVV10": -0.39, "r²SCAN": -0.39, "PBEsol": -0.33, "LDA": -0.31}, {"member": "1 × (OH⁻ added on the polarisation's positive face and H⁺ added on its negative one)", "note": "The bare film that its change counts from is only metastable, 0.02 J/m² over one that has left the phase, in r²SCAN+rVV10.", "r²SCAN+rVV10": -0.62, "r²SCAN": -0.62, "PBEsol": -0.56, "LDA": -0.55}], "agreement": {"margin": 0.05, "all methods": {"on_each_member's_sign": {"agree": 3, "disagree": 0}, "on_each_pair's_order": {"agree": 3, "disagree": 0}}, "r²SCAN against r²SCAN+rVV10": {"on_each_member's_sign": {"agree": 3, "disagree": 0}, "on_each_pair's_order": {"agree": 3, "disagree": 0}, "mean_difference": 0.0, "mean_absolute_difference_as_percent_of_the_mean_size": 0.0, "mean_absolute_difference_in_changes_between_members_as_percent_of_their_mean_size": 0.0}, "PBEsol against r²SCAN+rVV10": {"on_each_member's_sign": {"agree": 3, "disagree": 0}, "on_each_pair's_order": {"agree": 3, "disagree": 0}, "mean_difference": -0.0667, "mean_absolute_difference_as_percent_of_the_mean_size": 10.2, "mean_absolute_difference_in_changes_between_members_as_percent_of_their_mean_size": 9.7}, "LDA against r²SCAN+rVV10": {"on_each_member's_sign": {"agree": 3, "disagree": 0}, "on_each_pair's_order": {"agree": 3, "disagree": 0}, "mean_difference": -0.0433, "mean_absolute_difference_as_percent_of_the_mean_size": 10.0, "mean_absolute_difference_in_changes_between_members_as_percent_of_their_mean_size": 9.2}}}, {"quantity": "the polar shift in the film's middle, as a percentage of the crystal's", "methods_and_checks": [{"for": ["nothing"], "about": "Single points, in VASP unless another code is named, on r²SCAN+rVV10 structures that the learned potential PET-MAD searched, at 0 K with static nuclei. One-shot HSE06 is HSE06's energy and levels on r²SCAN+rVV10's orbitals, without self-consistency. It hasn't been checked against measurements. A search with twice the effort, from another seed, found a lower form, by over 0.02 J/m², in 0 of 40 bare films that keep their phase. The largest gain was 0.00 J/m², or 0% of their mean surface energy. The records give the forms so found, but a film with no such start may have missed as much."}, {"for": ["1 × (F⁻ added on the polarisation's positive face and O replaced by F on its negative one)"], "about": "Single points, in VASP unless another code is named, on r²SCAN+rVV10 structures that the learned potential PET-MAD searched, at 0 K with static nuclei. One-shot HSE06 is HSE06's energy and levels on r²SCAN+rVV10's orbitals, without self-consistency. It hasn't been checked against measurements. A search with twice the effort, from another seed, found a lower form, by over 0.02 J/m², in 3 of 34 films with an ending or moved ions that keep their phase. The largest gain was 0.09 J/m², or 8% of their mean surface energy. The records give the forms so found, but a film with no such start may have missed as much."}, {"for": ["1 × (OH⁻ added on the polarisation's positive face and H⁺ added on its negative one)"], "about": "Single points, in VASP unless another code is named, on r²SCAN+rVV10 structures that the learned potential PET-MAD searched, at 0 K with static nuclei. One-shot HSE06 is HSE06's energy and levels on r²SCAN+rVV10's orbitals, without self-consistency. It hasn't been checked against measurements. A search with twice the effort, from another seed, found a lower form, by over 0.02 J/m², in 3 of 34 films with an ending or moved ions that keep their phase. The largest gain was 0.09 J/m², or 8% of their mean surface energy. The records give the forms so found, but a film with no such start may have missed as much. With hydrogen on the faces, the levels depend on which of several nearly tied arrangements is lowest. In 33 of our first 94 watered films with several forms, those within 0.1 eV of each other differed by over 0.5 eV in the vacuum's step, and by up to 1.9 eV, or 30% of an ionisation energy."}], "members": [{"member": "nothing", "note": "A film that we count as having left this phase is 0.02 J/m² lower in r²SCAN+rVV10. Its faces have over 11 μC/cm² of uncancelled charge.", "r²SCAN+rVV10": 71.0}, {"member": "1 × (F⁻ added on the polarisation's positive face and O replaced by F on its negative one)", "note": "The bare film that its change counts from is only metastable, 0.02 J/m² over one that has left the phase, in r²SCAN+rVV10.", "r²SCAN+rVV10": 103.0}, {"member": "1 × (OH⁻ added on the polarisation's positive face and H⁺ added on its negative one)", "note": "The bare film that its change counts from is only metastable, 0.02 J/m² over one that has left the phase, in r²SCAN+rVV10.", "r²SCAN+rVV10": 103.0}]}]}